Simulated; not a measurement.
{"formula": "SbKrF7", "space_group": "P2_1/c", "property": "Bader charges", "method": {"name": "r²SCAN+rVV10, with Bader's analysis of the density", "program": "our DFT code", "known_error": "In our tests on over 100 crystals, our DFT code's and VASP's mean charges of an element differed by 0.01 e in the median, and by about 0.3 e at most, in perchlorates, where our DFT code's match a calculation with all the electrons."}, "notes": ["Sites are numbered by element in the order of the structure's list, and are given only where an element's atoms differ by 0.05 e or more.", "A Bader charge is not an oxidation state: in a salt it's usually smaller, and in an alloy it also counts how the atoms share the space.", "Our own script averages the atoms' charges, and gives any maximum of the density on a bond between two like atoms of a non-metal or metalloid to those atoms.", "The values leave out spin–orbit coupling.", "The remaining notes are on the crystal's structure and ground state.", "In a crystal of molecules, the gap in r²SCAN+rVV10 was typically 35 to 45% narrower than by G₀W₀ in our tests."], "values": {"mean_charges_e": {"Sb": 3.39, "Kr": 1.06, "F": -0.64}, "charges_of_unlike_sites_e": {"F1": -0.7, "F2": -0.7, "F3": -0.7, "F4": -0.7, "F5": -0.62, "F6": -0.33, "F7": -0.7}, "mean_basin_volumes_Å3": {"Sb": 8.3, "Kr": 22.8, "F": 15.5}}, "structure": {"cell": {"a": 5.105, "b": 10.457, "c": 10.553, "beta": 95.87}, "sites": [["Sb", "4e", 0.098, 0.0098, 0.267], ["Kr", "4e", 0.4783, 0.7321, 0.977], ["F", "4e", 0.012, 0.6376, 0.125], ["F", "4e", 0.0864, 0.5767, 0.3808], ["F", "4e", 0.1786, 0.0969, 0.6938], ["F", "4e", 0.2465, 0.6277, 0.6858], ["F", "4e", 0.2973, 0.5554, 0.9294], ["F", "4e", 0.3581, 0.1206, 0.9772], ["F", "4e", 0.3998, 0.1093, 0.2488]], "relaxed_in": "r²SCAN+rVV10", "starting_structure": "a measured one from the Crystallography Open Database"}, "ground_state": {"method": "r²SCAN+rVV10", "program": "our DFT code", "energy_above_hull_meV_per_atom": 0, "magnetic_order": "none"}, "notes_on_the_results": {"notes": ["The remaining notes are on the crystal's structure and ground state.", "Its volume ends 6% smaller than in the measured structure from which it began. The calculation leaves out thermal and zero-point expansion."]}, "run_times": {"this_property": ["Our DFT code, r²SCAN+rVV10 single point with Bader charges (36 atoms, 72 k-points): 51 s on 16 vCPUs (Intel Xeon)."]}}